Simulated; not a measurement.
{"formula": "RbSc(SeO3)2", "space_group": "P6_3mc", "property": "the band gap in LAK, TASK, mTASK or HLE17, semilocal stand-ins for a hybrid", "method": {"name": "a meta-GGA made for gaps, starting from the crystal as relaxed in r²SCAN", "program": "VASP 6.6.1", "settings": {"functional": "mTASK"}, "run_in": "mTASK", "in_general": "Each meta-GGA is self-consistent on the ground state's structure and magnetic order, without spin–orbit coupling. Against measured gaps, our mean signed errors for s–p semiconductors and for insulators over 4.5 eV were: TASK +0.1 and −0.5 eV, mTASK +0.4 and +0.5, LAK −0.2 and −2.4, HLE17 −0.3 and −1.7, and r²SCAN −0.6 and −2.5. All were low for oxides with empty d shells, and TASK averaged −0.7 in oxides and fluorides. VASP gives the levels, and our own scripts find the band edges. Any check in GPAW calls Libxc through a wrapper of our own for LAK and HLE17, and makes some of its PAW files afresh."}, "structure": {"cell": {"a": 5.622, "c": 12.263}, "sites": [["Rb", "2b", "1/3", "2/3", 0], ["Sc", "2b", "1/3", "2/3", 0.3092], ["Se", "2a", 0, 0, 0.3441], ["Se", "2b", "1/3", "2/3", 0.6527], ["O", "6c", 0.1559, 0.8441, 0.4084], ["O", "6c", 0.4904, 0.5096, 0.7119]], "relaxed_in": "r²SCAN", "starting_structure": "a measured one from the Crystallography Open Database"}, "values": {"band_gap_in_mTASK_in_eV": 5.73, "excess_of_the_least_direct_gap_over_the_band_gap_in_mTASK_in_eV": 0.03}, "notes_on_the_results": {"notes": ["Band gap in mTASK, by VASP, on the structure that r²SCAN gave: 5.73 eV, indirect, from Γ to M. The least direct gap is 5.76 eV, at Γ.", "Band gap in r²SCAN itself, by our DFT code in the ground state: 4.72 eV, indirect, from a point near k = (0.12, 0, 0) to Γ. Here k is in the reciprocal axes of the conventional cell."]}, "run_times": {"this_calculation": ["VASP, mTASK ground state and band-edge search (20 atoms, 32 k-points): 3.9 min on 16 vCPUs (Intel Xeon)."]}}